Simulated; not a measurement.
{"formula": "BaLa2PdO5", "space_group": "P4/mbm", "property": "point defect", "of": {"defect": "K on Ba's site"}, "method": {"name": "HSE06 supercell at one k-point, with the atoms held where r²SCAN left them after a search in PBEsol, and corrected for its size", "program": "VASP 6.6.1, with our DFT code for the band gap and the permittivities, and pydefect 0.10.1 for the correction", "known_error": "Only two deep acceptors' levels were checked, which were 0.06 and 0.13 eV deeper than measured; it binds localised holes less deeply than our study in r²SCAN, by up to 2 eV in the widest gaps."}, "notes": ["Charges from +1 to −1 were calculated, in a supercell of 72 atoms whose images lie 11.4 Å apart. There, at one mean-value k-point, away from Γ, VASP relaxed eight defect structures with PBEsol, and then, with r²SCAN, the best at each charge that the defect held. A relaxation stops, often at its first step in the second functional, once it is predicted to gain under 4 meV more in the first or 8 meV in the second, and that gain is counted. One that runs out of steps may have up to 50 meV left. The size correction (after Kumagai and Oba) uses a static permittivity of 26 to 31 by axis.", "Only the nearest neighbours are listed, so longer bonds may be left out.", "In such a compound of Pd, HSE06's gap may be too wide as well as too narrow, and the levels' depths err with it.", "The remaining notes are on the crystal's structure and ground state.", "In our tests on compounds of Rh, Ir, Pd, Pt or Au with oxygen or a halogen, the gap in r²SCAN was typically 30 to 50% narrower than HSE06's, which may itself be too wide."], "caution": "Some of these results are doubtful; see the notes after them.", "structure": {"cell": {"a": 6.886, "c": 5.939}, "sites": [["Ba", "2a", 0, 0, 0], ["La", "4h", 0.1747, 0.6747, 0.5], ["Pd", "2d", 0, 0.5, 0], ["O", "2b", 0, 0, 0.5], ["O", "8k", 0.3581, 0.8581, 0.2448]], "relaxed_in": "r²SCAN", "starting_structure": "a calculated one from the Open Quantum Materials Database"}, "values": {"host_band_gap_eV": 4.27, "stable_charges": [0, -1], "further_charges_may_be_stable": true, "transition_levels": [{"charges": "0/-1", "above_valence_band_eV": 0.41, "below_conduction_band_eV": 3.87}]}, "ground_state": {"method": "r²SCAN", "program": "our DFT code", "energy_above_hull_meV_per_atom": 0, "magnetic_order": "none"}, "notes_on_the_results": {"notes": ["VASP then ran HSE06 on three of the defect's structures and on the perfect cell, with the atoms held. Those are the states that were stable in r²SCAN or might become so, and the hybrid hasn't tested any other charge. The valence-band top is the perfect cell's highest level, moved by r²SCAN's step from its k-point to the true top, and the gap of 4.3 eV is HSE06's by our DFT code.", "As the Fermi level rises through the gap, the defect's charge goes from 0 to −1. (0/−1) lies 0.41 eV above the valence-band top and 3.87 eV below the conduction-band bottom. No positive state was found to be stable in the gap (but no starting structure put a second hole into the first one's distortion).", "Counting from the valence-band top, the study from r²SCAN's energies, in the same gap, has (0/−1) at 0.65 eV. That study's energy at a charge of 0 isn't plain r²SCAN's, whose self-interaction tends to spread a carrier. The trapped hole's energy is taken from its orbital, as calculated in the same structure without that carrier.", "At a charge of −1, it has 10 O at 3.01 to 3.12 Å and 4 Pd at 3.46 Å, where Ba had 10 O at 2.97 to 3.02 Å and 4 Pd at 3.44 Å. At a charge of 0, with one unpaired electron and 89% of the atoms' spin on one Pd and two O, it has 10 O at 2.98 to 3.15 Å and 4 Pd at 3.41 to 3.49 Å, where Ba had 10 O at 2.97 to 3.02 Å and 4 Pd at 3.44 Å.", "At a charge of +1, HSE06 leaves a force of 1.6 eV/Å, net of any in the perfect cell, on an atom of a localised state that misses being stable by 0.25 eV, so that state might gain up to some tenths of an eV by relaxing. With self-interaction taken out, the study in r²SCAN traps a hole 0.65 eV from the valence-band top, at a charge of 0. Methods can differ by half an eV or more on such a carrier, even on one structure."]}, "run_times": {"this_property": ["Our DFT code, r²SCAN single point (18 atoms, 36 k-points): 6 s on 4 vCPUs (AMD EPYC).", "Our DFT code, HSE06 single point with band energies (18 atoms, 36 k-points, bands at 4 k-points): 97 s on 16 vCPUs (AMD EPYC).", "Our DFT code, r²SCAN single point with band energies (18 atoms, 5×5×5 k-mesh, bands at 4 k-points): 9 s on 4 vCPUs (AMD EPYC).", "Our DFT code, r²SCAN DFPT Γ-point phonons, permittivity and Born charges with their ground state (18 atoms, 48 k-points, further k-points of its own for the field's response): 34 s on 16 vCPUs (AMD EPYC).", "pydefect, finite-size charge corrections, 17 runs: 2 to 4 s each on 4 vCPUs, summing to 44 s.", "Its runs, timed or not, include those on the perfect crystal, and the semilocal search for the defect's structures."]}}